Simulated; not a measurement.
{"formula": "RbZn4As2P", "space_group": "P4/mmm", "property": "Bader charges", "method": {"name": "r²SCAN, with Bader's analysis of the density", "program": "our DFT code", "known_error": "In our tests on over 100 crystals, our DFT code's and VASP's mean charges of an element differed by 0.01 e in the median, and by about 0.3 e at most, in perchlorates, where our DFT code's match a calculation with all the electrons."}, "notes": ["A Bader charge is not an oxidation state: in a salt it's usually smaller, and in an alloy it also counts how the atoms share the space.", "Our own script averages the atoms' charges, and gives any maximum of the density on a bond between two like atoms of a non-metal or metalloid to those atoms."], "caution": "The crystal's structure or ground state is in some doubt; see the notes after the results.", "structure": {"cell": {"a": 4.107, "c": 10.291}, "sites": [["Rb", "1a", 0, 0, 0], ["Zn", "4i", 0, 0.5, 0.3485], ["As", "2h", 0.5, 0.5, 0.2138], ["P", "1b", 0, 0, 0.5]], "relaxed_in": "r²SCAN", "starting_structure": "a calculated one, made by putting other elements into a structure from the Materials Project or the Crystallography Open Database and relaxing it with the learned potential PET-OMat"}, "values": {"mean_charges_e": {"Rb": 0.8, "Zn": 0.59, "As": -0.99, "P": -1.18}, "mean_basin_volumes_Å3": {"Rb": 28.2, "Zn": 14.4, "As": 32.3, "P": 23.1}}, "ground_state": {"method": "r²SCAN", "program": "our DFT code", "energy_above_hull_meV_per_atom": 0, "magnetic_order": "none"}, "notes_on_the_results": {"notes": ["The remaining notes are on the crystal's structure and ground state.", "In r²SCAN, a gap as narrow as this crystal's is often half the real one, or less."]}, "run_times": {"this_property": ["Our DFT code, r²SCAN single point with Bader charges (8 atoms, 256 k-points): 21 s on 4 vCPUs (Intel Xeon)."]}}